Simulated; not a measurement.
{"film": "amorphous InGaZnO₄ of low density (5.53 g/cm³)", "defect": "one added H", "series": "Added H atoms in amorphous InGaZnO₄ of low density (5.53 g/cm³), from site to site", "method": "Plane-wave PAW DFT in our DFT code, at the one k-point (¼, ¼, ¼) and at the film's own fixed lattice. r²SCAN found the structures, with the middle of a smooth cutoff at 330 eV in the searches and then at 540 eV. HSE06, DD-PBE0 and HISS are single points at those structures, at 510 eV. DD-PBE0 has 1/ε∞ = 0.292 of exact exchange, by the film's calculated ε∞, and HISS is a double range-separated hybrid. An even number of electrons was relaxed without spin, and then tested for a lower magnetic state in r²SCAN, but in the hybrids only at saddles with a narrow gap. \"HSE06, relaxed\" is no single point, but has each structure converged again in HSE06. At each charge DFT relaxed starting structures about the site, and for a full shell that stayed there a learned potential proposed more. The lowest form at the site was taken, which needn't be the lowest in the cell. Where hops were searched, it then settled, step by step, into any lower minimum that it reaches with its electrons kept, either over less than 0.2 eV or, if that minimum is no hop away, by a way no higher than its lowest hop. Values are for the settled form unless they say otherwise. H was searched throughout one sphere, of radius 3.5 Å about an O, so its forms lie at different places. At +1 it's a hydroxyl. At −1 it was searched as H⁻ on metal, and separately as a hydroxyl beside two electrons that metals trap within 4.2 Å of the H, and a level takes the lower of those in each method unless it says otherwise. That second search mostly began by drawing two metals together as the O between them made way. It had no learned potential, hops or settling, so how fast its form arises is unknown, and charge 0 wasn't started from it. A hop moves an O or H by over 1.5 Å to another site, or changes what an H is bonded to. It keeps any trapped electrons at every minimum and saddle on its way, and in r²SCAN has a barrier back of at least 0.15 eV. Its barrier is r²SCAN's highest saddle over the start, with no zero-point energy or correction for images. Where it has several, those within 0.1 eV of that one were tested too, and some lower ones, as where its prefactor is large. Its rate adds the waiting time over any of them that lengthens the wait by a quarter or more in some method. An untested one may still be the slowest. A rate is along that one way, and counts no time in any minimum but the start. A hop's end may fall further. A single hop may be undone, so these aren't the activation energies of diffusion. Climbing-image nudged elastic bands (NEBs) ran towards the likeliest neighbouring minima. A saddle was sought at each hump, and any that converged was relaxed down both sides, until saddles, or NEBs with no hump, joined the two ends, or a few rounds had run. The lowest hops found are given, with each sort of end in turn. Rates are from harmonic transition-state theory with quantum modes and no thermal expansion, times Skodje and Truhlar's tunnelling factor for a parabolic barrier. A prefactor is one saddle's rate divided by exp(−barrier/kT), so it includes the zero-point energy, which the barrier leaves out. Every method's rate has r²SCAN's prefactor, in which any other mode within 15 cm⁻¹ of zero counts as 15. The modes are the whole cell's, at the lower cutoff. Structures and charges are r²SCAN's. In, Ga and Zn count as bonded to O within 2.65, 2.35 and 2.5 Å, and to H within 2.45, 2.2 and 2.25. A bond to O is broken or made if it passes that by 0.15 Å on both sides. Coordinates are in Å from the O, the vacant site, the H or the middle of two H.", "film's_making": "The film is modelled by 8 cubic, periodic and stoichiometric cells of 168 atoms, with no surface and no hydrogen of their own. A learned potential cooled each from a melt, at 10 K/ps from 1,900 to 700 K, in a swollen box that it then released, which left it less dense, with wider voids. r²SCAN relaxed the cells to zero pressure, though a cube keeps a shear stress of about 1 GPa, and aged them: it put a vacancy (neutral, and +2) or a proton at each O, or a hydride beside each metal atom, relaxed, undid that and relaxed again, and kept any form that was over 0.04 eV lower with no O–O or metal–metal bond. A wider search can still find lower ones. A sputtered or ALD film isn't made so, and its structure may differ.", "known_errors": "At 34 sites r²SCAN's search was repeated with twice the effort and another seed. Of their 50 lowest barriers, 37 stayed within 0.05 eV. The rest moved by a median of 24%, and three several-fold, mostly as the defect began in another form. At the full cutoff and with opposite finite differences, 12 hops' r²SCAN prefactors moved by 0.08 of a decade (root mean square; 20%), but the harmonic approximation itself wasn't tested. Converged again in cells eight times as large, in r²SCAN at the lower cutoff, 61 barriers moved by 0.10 eV (root mean square; 12% of their mean), and most where the defect rearranges the film widely. Nine more had saddles whose filled level lay over r²SCAN's conduction edge or within 0.3 eV of it, and at least four of those ionised. Even with their electrons kept at the defect, the nine fell by 25% on average (17% in HSE06 at those structures), and two by over 75%. At the same structures, 31 r²SCAN barriers differed in VASP by 0.05 eV (root mean square; 6%). Against the RPA at the same structures, 36 barriers of defects with H were on average 12% lower in r²SCAN, and 7 to 8% in HSE06 and DD-PBE0, while HISS's scattered by 12%. For 24 of bare vacancies, the root mean square difference was 5% in HSE06 and DD-PBE0, 10% in r²SCAN and 14% in HISS. ", "lab_check": "We found no measurement of single hops in a film, or of H⁻'s, so only H⁺'s long-range diffusion was tested. For H⁺ in crystalline In₂O₃, HSE06's diffusivity at 450 °C was 6 times the measured one, within our bar of 30 times, but its activation energy was 44% (0.21 eV) too high, which misses our bar of 25%. In amorphous InGaZnO₄, HSE06's diffusivity (a geometric mean of eight cells) was off from four measured ones by a factor of 12 (from the logarithms' root mean square), within the bar of 30, being about 12 times too low at 100 °C and 19 times too high at 400. Its activation energy was 54% (0.44 eV) over the slope through those four, which misses the bar of 25%, and the other methods' were 46 to 68% over. The search was widened after the first comparison, in which HSE06 had a factor of 14 and 61%. The four are from one study, by way of a later paper's figure, of films rich in H whose ratio we took to be 1:1:1, and don't lie on one line: deuterium's slope up to 200 °C is 0.89 eV, and H's from 300 °C is 1.29. In crystalline ZnO, where we set no bar as measured slopes disagree, HSE06's diffusivity at 300 °C was about 85 times two measured ones, which traps may lower. Models of films' anneals and transistors' drift that were built on like calculations have missed their tests against measurements.", "cell": {"atoms": "In24 Ga24 Zn24 O96", "side_Å": 13.19, "film's_density_g/cm³": 5.53}, "site": "cell 8, site 142, an O that was chosen at random, apart from its cell's others", "charges": [{"charge": "+1", "start": {"hydrogen_is": "a hydroxyl", "hydrogen": [{"nearest_O_Å": 0.968, "next_O_Å": 2.88, "between_those_O_Å": 3.13, "nearest_O's_metals": "Zn at 2.03 Å (4 O), Zn at 2.05 Å (4 O), In at 2.47 Å (6 O)", "Bader_charge_e": 0.57}]}, "search": "16 relaxations at neighbouring places, 31 NEBs and 35 saddles", "hops": [{"hop": "the proton moves to another O", "saddles_on_the_way": 2, "H_moves_Å": [2.65], "film's_change": {"furthest_move": "O by 1.03 Å", "move_over_0.5_Å": "1 O", "bonds_broken": "1 In–O"}, "saddle": {"its_unstable_mode_moves_most": "H", "hydrogen": [{"nearest_O_Å": 1.208, "next_O_Å": 1.27, "between_those_O_Å": 2.43, "nearest_O's_metals": "Ga at 1.99 Å (5 O), Zn at 2.06 Å (4 O), In at 2.30 Å (6 O)", "Bader_charge_e": 0.6}], "atoms_within_3.5_Å_of_the_moving_H_xyz": "H 0.00 0.00 0.00; O 1.02 0.22 0.60; O -1.13 -0.53 -0.22; In 0.18 -1.85 1.13; Zn -2.06 0.72 -1.39; Zn 0.40 1.13 2.34; Ga 2.76 -0.50 -0.06; O 1.83 -2.17 -0.25; O -0.61 1.64 -2.31; O -0.06 -0.81 2.97; Zn -2.11 -2.14 -0.83; In 1.26 0.89 -2.85; O 0.84 -1.26 -2.97; O 2.96 0.11 -1.81; Zn -0.28 3.21 -1.33", "imaginary_wavenumber_cm⁻¹": 1106}, "end": {"hydrogen_is": "a hydroxyl", "hydrogen": [{"nearest_O_Å": 0.977, "next_O_Å": 2.12, "between_those_O_Å": 2.81, "nearest_O's_metals": "Ga at 2.03 Å (5 O), Zn at 2.13 Å (4 O), In at 2.42 Å (6 O)", "Bader_charge_e": 0.59}]}, "end_over_the_start_eV": {"r²SCAN": 0.59, "HSE06": 0.62, "DD-PBE0": 0.66, "HISS": 0.73, "HSE06, relaxed": 0.62}, "barrier_eV": {"r²SCAN": 0.86, "HSE06": 0.9, "DD-PBE0": 0.96, "HISS": 1.1, "HSE06, relaxed": 0.9}, "barrier's_range_across_methods": {"eV": 0.24, "percent_of_their_mean": 26}, "repeats": [{"method": "r²SCAN in VASP 6.6.1, with its usual PAW potentials (In_d, Ga_d, Zn, O and H), at 600 eV and at the same k-point and structures. Where a filled level lies within 0.5 eV of the conduction edge, the lower of a singlet and a triplet is taken. A charged cell's PBEsol start warns of BRMIX, as it begins from neutral atoms.", "barrier_eV": 0.78}], "zero-point_change_eV": -0.15, "rates": {"100 °C": {"prefactor_THz": 850.0, "log10_of_the_rate_per_second": {"r²SCAN": 3.3, "HSE06": 2.7, "DD-PBE0": 1.9, "HISS": 0.0, "HSE06, relaxed": 2.7}, "range_in_decades": 3.3, "H's_rate_over_D's": 5.2}, "250 °C": {"prefactor_THz": 180.0, "log10_of_the_rate_per_second": {"r²SCAN": 6.0, "HSE06": 5.5, "DD-PBE0": 5.0, "HISS": 3.6, "HSE06, relaxed": 5.6}, "range_in_decades": 2.3, "H's_rate_over_D's": 3.3}, "400 °C": {"prefactor_THz": 83.0, "log10_of_the_rate_per_second": {"r²SCAN": 7.5, "HSE06": 7.1, "DD-PBE0": 6.7, "HISS": 5.7, "HSE06, relaxed": 7.2}, "range_in_decades": 1.8, "H's_rate_over_D's": 2.5}}}, {"hop": "the proton moves to another O", "saddles_on_the_way": 2, "H_moves_Å": [3.13], "film's_change": {"furthest_move": "O by 0.73 Å", "move_over_0.5_Å": "1 O", "bonds_broken": "1 Zn–O"}, "saddle": {"its_unstable_mode_moves_most": "H", "hydrogen": [{"nearest_O_Å": 1.148, "next_O_Å": 1.37, "between_those_O_Å": 2.43, "nearest_O's_metals": "Ga at 1.90 Å (4 O), Zn at 2.11 Å (4 O), In at 2.22 Å (6 O)", "Bader_charge_e": 0.62}], "atoms_within_3.5_Å_of_the_moving_H_xyz": "H 0.00 0.00 0.00; O 0.55 -0.16 1.00; O -0.04 -0.14 -1.36; In 1.69 -1.38 -0.47; Zn 1.81 1.53 1.15; Ga -0.16 0.32 2.69; Zn -0.78 -1.75 -2.22; Zn -0.67 1.09 -2.72; O 0.32 -2.84 -0.96; O 0.25 2.06 2.33; O 3.11 0.18 -0.13; O -2.49 1.69 1.47", "imaginary_wavenumber_cm⁻¹": 834}, "end": {"hydrogen_is": "a hydroxyl", "hydrogen": [{"nearest_O_Å": 0.969, "next_O_Å": 2.48, "between_those_O_Å": 2.73, "nearest_O's_metals": "Ga at 1.89 Å (4 O), Zn at 2.21 Å (4 O), In at 2.27 Å (6 O)", "Bader_charge_e": 0.6}]}, "end_over_the_start_eV": {"r²SCAN": 0.73, "HSE06": 0.82, "DD-PBE0": 0.87, "HISS": 0.97, "HSE06, relaxed": 0.82}, "barrier_eV": {"r²SCAN": 1.17, "HSE06": 1.23, "DD-PBE0": 1.29, "HISS": 1.44, "HSE06, relaxed": 1.24}, "barrier's_range_across_methods": {"eV": 0.27, "percent_of_their_mean": 21}, "zero-point_change_eV": -0.16, "other_saddles_that_slow_it": [{"over_r²SCAN's_highest_eV": {"r²SCAN": -0.08, "HSE06": -0.05, "DD-PBE0": -0.05, "HISS": -0.08}, "imaginary_wavenumber_cm⁻¹": 338, "zero-point_change_eV": -0.08, "prefactor_THz": {"100 °C": 490.0, "250 °C": 380.0, "400 °C": 340.0}}], "rates": {"100 °C": {"prefactor_THz": 2500.0, "log10_of_the_rate_per_second": {"r²SCAN": -0.6, "HSE06": -1.6, "DD-PBE0": -2.4, "HISS": -4.2, "HSE06, relaxed": -1.6}, "range_in_decades": 3.7, "H's_rate_over_D's": 2.8}, "250 °C": {"prefactor_THz": 820.0, "log10_of_the_rate_per_second": {"r²SCAN": 3.5, "HSE06": 2.8, "DD-PBE0": 2.2, "HISS": 0.9, "HSE06, relaxed": 2.8}, "range_in_decades": 2.6, "H's_rate_over_D's": 2.3}, "400 °C": {"prefactor_THz": 450.0, "log10_of_the_rate_per_second": {"r²SCAN": 5.8, "HSE06": 5.2, "DD-PBE0": 4.8, "HISS": 3.7, "HSE06, relaxed": 5.2}, "range_in_decades": 2.0, "H's_rate_over_D's": 2.0}}, "notes": ["Its rates, and H's over D's (in r²SCAN), count the other saddle given too, while the barrier and the prefactor beside them are those of r²SCAN's highest alone. A height over it is from single points at both saddles, as the search left them, with spin tested only at a narrow gap. Relaxed HSE06 takes HSE06's."]}, {"hop": "the proton moves to another O", "saddles_on_the_way": 2, "H_moves_Å": [3.39], "film's_change": {"furthest_move": "O by 0.56 Å", "move_over_0.5_Å": "1 O"}, "saddle": {"its_unstable_mode_moves_most": "H", "hydrogen": [{"nearest_O_Å": 1.174, "next_O_Å": 1.35, "between_those_O_Å": 2.46, "nearest_O's_metals": "Ga at 1.89 Å (4 O), Ga at 2.07 Å (5 O), In at 2.23 Å (6 O)", "Bader_charge_e": 0.6}], "atoms_within_3.5_Å_of_the_moving_H_xyz": "H 0.00 0.00 0.00; O 1.00 -0.59 0.18; O -1.21 0.47 0.38; In -0.16 -0.60 2.09; O 0.52 -0.08 -2.42; Ga 1.43 -1.40 -1.47; Zn -2.43 -1.05 0.04; Ga 2.50 0.71 0.77; O 1.45 0.89 2.27; O -1.49 -2.06 1.50; Zn -2.30 1.83 -0.55; In 0.91 2.05 -2.09; O 2.61 1.32 -0.99; O -1.97 -1.76 -1.69; Ga -0.97 -1.00 -2.99; O -0.92 2.83 -1.51", "imaginary_wavenumber_cm⁻¹": 979}, "end": {"hydrogen_is": "a hydroxyl", "hydrogen": [{"nearest_O_Å": 0.988, "next_O_Å": 2.06, "between_those_O_Å": 2.85, "nearest_O's_metals": "Ga at 1.93 Å (4 O), Ga at 2.16 Å (5 O), In at 2.31 Å (6 O)", "Bader_charge_e": 0.59}]}, "end_over_the_start_eV": {"r²SCAN": 1.02, "HSE06": 1.06, "DD-PBE0": 1.08, "HISS": 1.14, "HSE06, relaxed": 1.06}, "barrier_eV": {"r²SCAN": 1.19, "HSE06": 1.24, "DD-PBE0": 1.27, "HISS": 1.36, "HSE06, relaxed": 1.23}, "barrier's_range_across_methods": {"eV": 0.17, "percent_of_their_mean": 14}, "zero-point_change_eV": -0.12, "rates": {"100 °C": {"prefactor_THz": 310.0, "log10_of_the_rate_per_second": {"r²SCAN": -1.5, "HSE06": -2.2, "DD-PBE0": -2.7, "HISS": -3.9, "HSE06, relaxed": -2.2}, "range_in_decades": 2.3, "H's_rate_over_D's": 3.6}, "250 °C": {"prefactor_THz": 97.0, "log10_of_the_rate_per_second": {"r²SCAN": 2.5, "HSE06": 2.1, "DD-PBE0": 1.7, "HISS": 0.9, "HSE06, relaxed": 2.1}, "range_in_decades": 1.6, "H's_rate_over_D's": 2.7}, "400 °C": {"prefactor_THz": 52.0, "log10_of_the_rate_per_second": {"r²SCAN": 4.8, "HSE06": 4.5, "DD-PBE0": 4.2, "HISS": 3.5, "HSE06, relaxed": 4.5}, "range_in_decades": 1.3, "H's_rate_over_D's": 2.2}}}]}, {"charge": "−1", "start": {"hydrogen_is": "H on metal", "hydrogen": [{"nearest_O_Å": 2.584, "its_metals": "Ga at 1.74 Å (4 O), Zn at 1.83 Å (3 O), Zn at 2.14 Å (4 O)", "Bader_charge_e": -0.48}]}, "search": "22 relaxations at neighbouring places, 13 NEBs and 18 saddles", "ionising": "It can give electrons to the conduction band, as it becomes a hydroxyl. In r²SCAN the lowest such way found has its top 1.04 eV over the start. That is only an upper bound, and has no rate, since the band lies well over its true edge at this k-point.", "hops": [{"hop": "H moves among the metals", "saddles_on_the_way": 2, "H_moves_Å": [3.47], "film's_change": {"furthest_move": "O by 2.08 Å", "move_over_0.5_Å": "3 O, 1 Zn and 1 Ga", "bonds_broken": "2 Zn–O", "bonds_made": "1 In–O and 1 Ga–O"}, "saddle": {"its_unstable_mode_moves_most": "O", "hydrogen": [{"nearest_O_Å": 2.38, "its_metals": "Zn at 1.61 Å (3 O), Zn at 1.72 Å (4 O)", "Bader_charge_e": -0.39}], "moving_O's_metals": "Ga at 1.81 Å (4 O), Zn at 1.88 Å (3 O), Zn at 2.34 Å (4 O)", "atoms_within_3.5_Å_of_the_moving_O_xyz": "O 0.00 0.00 0.00; Ga -0.82 -1.56 -0.39; Zn 1.49 0.50 1.03; Zn -0.42 -0.65 2.21; H 1.08 0.12 2.54; O -2.50 -1.10 -0.98; O -0.78 -2.48 1.31; O 0.33 -2.47 -1.53; O 2.50 2.04 0.48; O -2.45 -0.46 2.12; Ga 1.21 -1.41 -2.72; O -1.24 2.67 -1.55; O 2.72 -0.61 -2.01; Zn -3.46 -0.27 0.46", "imaginary_wavenumber_cm⁻¹": 102}, "end": {"hydrogen_is": "H on metal", "hydrogen": [{"nearest_O_Å": 2.759, "its_metals": "Zn at 1.63 Å (2 O), Zn at 1.63 Å (3 O)", "Bader_charge_e": -0.38}]}, "end_over_the_start_eV": {"r²SCAN": -0.12, "HSE06": -0.01, "DD-PBE0": 0.0, "HISS": 0.01, "HSE06, relaxed": -0.01}, "barrier_eV": {"r²SCAN": 0.54, "HSE06": 0.58, "DD-PBE0": 0.58, "HISS": 0.58, "HSE06, relaxed": 0.59}, "barrier's_range_across_methods": {"eV": 0.05, "percent_of_their_mean": 8}, "repeats": [{"method": "r²SCAN in VASP 6.6.1, with its usual PAW potentials (In_d, Ga_d, Zn, O and H), at 600 eV and at the same k-point and structures. Where a filled level lies within 0.5 eV of the conduction edge, the lower of a singlet and a triplet is taken. A charged cell's PBEsol start warns of BRMIX, as it begins from neutral atoms.", "barrier_eV": 0.57}], "zero-point_change_eV": 0.02, "rates": {"100 °C": {"prefactor_THz": 0.74, "log10_of_the_rate_per_second": {"r²SCAN": 4.6, "HSE06": 4.0, "DD-PBE0": 4.1, "HISS": 4.0, "HSE06, relaxed": 3.9}, "range_in_decades": 0.6, "H's_rate_over_D's": 0.9}, "250 °C": {"prefactor_THz": 0.93, "log10_of_the_rate_per_second": {"r²SCAN": 6.8, "HSE06": 6.4, "DD-PBE0": 6.4, "HISS": 6.4, "HSE06, relaxed": 6.3}, "range_in_decades": 0.4, "H's_rate_over_D's": 0.9}, "400 °C": {"prefactor_THz": 1.0, "log10_of_the_rate_per_second": {"r²SCAN": 8.0, "HSE06": 7.7, "DD-PBE0": 7.7, "HISS": 7.7, "HSE06, relaxed": 7.6}, "range_in_decades": 0.3, "H's_rate_over_D's": 0.9}}}, {"hop": "H moves among the metals", "saddles_on_the_way": 1, "H_moves_Å": [3.52], "film's_change": {"furthest_move": "O by 0.90 Å", "move_over_0.5_Å": "2 O and 2 Zn", "bonds_broken": "2 Ga–O and 1 Zn–O", "bonds_made": "2 Zn–O"}, "saddle": {"its_unstable_mode_moves_most": "H", "hydrogen": [{"nearest_O_Å": 2.369, "its_metals": "Zn at 1.75 Å (4 O)", "Bader_charge_e": -0.44}], "atoms_within_3.5_Å_of_the_moving_H_xyz": "H 0.00 0.00 0.00; Zn 0.83 -1.15 -1.03; Ga -1.71 -1.16 0.87; O -2.28 0.65 0.04; Zn 1.27 1.66 -1.16; O -0.94 -2.15 -0.54; O 2.38 0.27 -0.79; Ga -2.24 0.68 -1.84; O 1.85 -2.35 0.22; O -0.03 2.97 -0.79; In -1.54 2.95 0.65; In 3.24 -0.88 0.73; O -2.15 -0.44 2.66", "imaginary_wavenumber_cm⁻¹": 428}, "end": {"hydrogen_is": "H on metal", "hydrogen": [{"nearest_O_Å": 2.505, "its_metals": "Ga at 1.53 Å (3 O)", "Bader_charge_e": -0.33}]}, "end_over_the_start_eV": {"r²SCAN": 0.1, "HSE06": 0.03, "DD-PBE0": -0.01, "HISS": -0.12, "HSE06, relaxed": 0.02}, "barrier_eV": {"r²SCAN": 1.4, "HSE06": 1.52, "DD-PBE0": 1.57, "HISS": 1.71, "HSE06, relaxed": 1.51}, "barrier's_range_across_methods": {"eV": 0.3, "percent_of_their_mean": 20}, "zero-point_change_eV": -0.08, "rates": {"100 °C": {"prefactor_THz": 1000.0, "log10_of_the_rate_per_second": {"HSE06": -5.5, "DD-PBE0": -6.2, "HISS": -8.0, "HSE06, relaxed": -5.4}, "range_in_decades": 2.7, "H's_rate_over_D's": 1.7}, "250 °C": {"prefactor_THz": 720.0, "log10_of_the_rate_per_second": {"HSE06": 0.2, "DD-PBE0": -0.2, "HISS": -1.6, "HSE06, relaxed": 0.3}, "range_in_decades": 1.9, "H's_rate_over_D's": 1.5}, "400 °C": {"prefactor_THz": 620.0, "log10_of_the_rate_per_second": {"HSE06": 3.4, "DD-PBE0": 3.1, "HISS": 2.0, "HSE06, relaxed": 3.5}, "range_in_decades": 1.5, "H's_rate_over_D's": 1.4}}, "notes": ["At the saddle, in r²SCAN, the highest filled level lies over the conduction edge or within 0.3 eV of it, so in a larger cell the band may take its electrons."]}]}], "note_on_the_runs": "A run of rough relaxations has up to four, with the time of all and the steps of the longest.", "run_times": ["rough r²SCAN relaxations of a search, in our DFT code, 10 runs (169 atoms): 130 to 542 s each on 8 vCPUs (AMD EPYC).", "rough r²SCAN bands, with their saddles and descents, in our DFT code, 44 runs (169 atoms): 100 to 2,025 s each on 8 vCPUs (AMD EPYC).", "r²SCAN saddle search and single point, in our DFT code, 6 runs (169 atoms): 279 to 485 s each on 8 vCPUs (AMD EPYC).", "single points in HSE06, DD-PBE0, HISS, with the search for lower states, in our DFT code, 10 runs (169 atoms): 39 to 122 s each on one H200.", "HSE06 saddle search and single point, in our DFT code, 5 runs (169 atoms): 32 to 40 s each on one H200.", "r²SCAN relaxation and single point, in our DFT code, 5 runs (169 atoms): 205 to 343 s each on 8 vCPUs (AMD EPYC).", "HSE06 relaxation and single point, in our DFT code, 5 runs (169 atoms): 24 to 36 s each on one H200.", "the whole cell's rough r²SCAN force constants, by finite differences, in our DFT code, 7 runs (169 atoms): 174 to 211 s each on one H200.", "the whole cell's rough r²SCAN force constants, by finite differences, in our DFT code (169 atoms): 215 s on one H100.", "single points in r²SCAN, HSE06, DD-PBE0, HISS, with the search for lower states, in our DFT code, 2 runs (169 atoms): 42 to 62 s each on one H100."]}